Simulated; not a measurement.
{"formula": "Na6SeO6", "space_group": "R-3", "property": "band gap", "method": {"name": "HSE06, without phonons or spin–orbit coupling, but for the values that name the coupling", "program": "dft", "known_error": "In our tests on 150 semiconductors to which it gave 1 to 4 eV, HSE06 missed the measured gap by 0.3 eV on average, and was up to about 1 eV too narrow in ionic ones."}, "notes": ["Coordinates of k are in the reciprocal axes of the conventional cell."], "structure": {"cell": {"a": 8.834, "c": 7.121}, "sites": [["Na", "18f", 0.0512, 0.2627, 0.6697], ["Se", "3a", 0, 0, 0], ["O", "18f", 0.0431, 0.1883, 0.1514]], "relaxed_in": "r²SCAN", "starting_structure": "a calculated one, made by putting other elements into a structure from the Materials Project or the Crystallography Open Database and relaxing it with the learned potential PET-OMat"}, "values": {"band_gap_eV": 3.05, "gap_type": "indirect", "valence_top_at": "zone-boundary point k = (0.5, 0, 0.5)", "conduction_bottom_at": "Γ", "least_direct_gap_eV": 3.17, "least_direct_gap_at": "Γ", "band_gap_with_spin_orbit_eV": 3.05}, "ground_state": {"method": "r²SCAN", "program": "dft", "energy_above_hull_meV_per_atom": 40, "band_gap_eV": 1.92, "magnetic_order": "none"}, "notes_on_the_results": {"notes": ["Spin–orbit coupling doesn't change the gap in r²SCAN on this structure, and so is taken not to change HSE06's."]}, "run_times": {"this_property": ["HSE06 single point (13 atoms, 4×4×4 k-mesh): 22 s on 16 vCPUs (Intel Xeon).", "r²SCAN+SOC single point with band energies (13 atoms, 4×4×4 k-mesh, with a search for the band edges over many further k-points): 6 s on 16 vCPUs (Intel Xeon).", "Together these used 7.5 vCPU-minutes.", "Of these, the runs added for a study of the band edges with spin–orbit coupling (methods run: r²SCAN+SOC) used 96 vCPU-seconds.", "A calculation may also rest on runs that weren't added for it."]}}